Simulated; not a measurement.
{"material": "amorphous Sb₄₈Ge₁₂Te₄₀", "nominal_atomic_percent": {"Ge": 12.0, "Sb": 48.0, "Te": 40.0}, "how_its_cells_were_made": "A learned potential (a NEP) cooled 6 melts of about 100 atoms (starting temperature 1200 K) at 0.7 to 6.3 K/ps, under 0.3 GPa, and another, PET-MAD, annealed them. VASP, in r²SCAN+rVV10 without spin, then relaxed each glass's atoms and volume at 0 K. The melts were cooled under a load, which was chosen to bring six trial glasses near their measured densities. So fast a quench leaves more disorder than a real glass has, and the composition may really crystallise or unmix.", "remarks": ["Some of these results are doubtful; see the notes after them."], "cell": "Number 1 of 5. One cell's values scatter about the glass's.", "atoms_in_the_cell": {"Ge": 12, "Sb": 48, "Te": 40}, "structure": {"method": "A learned potential's quench, last relaxed in r²SCAN+rVV10 by our DFT code.", "cubic_cell_side_angstrom": 14.96, "positions_angstrom": {"Ge": [[12.43, 11.7, 6.89], [11.85, 7.06, 13.04], [5.16, 8.83, 1.53], [14.33, 13.32, 6.77], [8.83, 11.58, 5.67], [0.6, 6.22, 7.59], [0.43, 0.75, 6.58], [12.52, 4.37, 1.0], [6.94, 13.85, 10.67], [1.76, 14.54, 14.24], [11.76, 0.63, 8.82], [6.77, 8.02, 5.04]], "Sb": [[4.78, 3.88, 13.23], [1.6, 10.28, 0.31], [6.37, 13.24, 2.42], [9.28, 3.78, 8.06], [13.17, 12.39, 14.02], [14.76, 13.32, 2.79], [11.91, 13.93, 3.42], [3.9, 8.11, 5.34], [2.67, 9.97, 7.24], [6.74, 1.76, 13.2], [5.2, 6.78, 11.98], [3.97, 4.87, 3.26], [10.32, 14.6, 6.73], [7.69, 10.08, 13.06], [7.57, 7.24, 13.65], [10.51, 2.75, 5.65], [4.78, 6.09, 7.94], [13.17, 3.86, 5.87], [4.21, 3.31, 8.06], [9.25, 4.76, 3.9], [12.66, 13.77, 10.63], [3.91, 2.25, 10.74], [0.9, 11.81, 5.11], [11.6, 8.33, 2.03], [6.79, 12.18, 8.46], [6.77, 1.58, 10.24], [3.17, 0.67, 3.53], [8.7, 14.43, 14.69], [9.49, 6.64, 11.52], [4.01, 11.85, 9.07], [10.9, 12.82, 0.87], [5.63, 5.17, 0.86], [9.68, 10.15, 0.7], [13.57, 5.23, 9.85], [2.73, 2.27, 14.72], [14.18, 9.4, 4.7], [13.93, 10.95, 1.41], [2.64, 13.28, 11.95], [1.83, 0.31, 9.98], [5.08, 2.56, 4.61], [14.16, 0.17, 14.75], [14.63, 4.24, 13.87], [1.08, 7.57, 12.24], [6.74, 2.49, 2.27], [4.74, 0.72, 1.04], [7.02, 9.26, 9.02], [11.08, 6.96, 4.57], [10.66, 1.53, 14.12]], "Te": [[11.16, 2.24, 1.83], [12.28, 4.25, 12.27], [10.53, 6.16, 0.49], [2.54, 7.68, 9.04], [10.49, 12.26, 8.54], [11.34, 11.34, 4.47], [1.71, 3.65, 2.06], [13.83, 2.16, 8.33], [2.71, 12.82, 1.08], [13.27, 5.47, 3.3], [5.55, 10.82, 14.9], [6.88, 5.95, 9.83], [10.16, 2.14, 10.2], [9.45, 9.31, 10.47], [7.07, 5.43, 5.7], [14.63, 6.97, 14.65], [0.68, 10.63, 12.66], [5.32, 13.6, 12.78], [14.14, 1.65, 4.38], [1.0, 7.17, 5.06], [3.71, 10.06, 3.34], [7.81, 0.67, 7.15], [9.23, 13.45, 11.91], [8.43, 0.29, 2.87], [13.22, 9.26, 7.33], [4.88, 13.67, 4.75], [11.42, 9.86, 13.43], [14.23, 0.9, 12.01], [7.29, 7.52, 2.45], [1.37, 4.71, 11.46], [14.91, 12.56, 9.27], [13.65, 7.95, 10.72], [1.83, 3.94, 6.7], [3.53, 14.35, 7.85], [5.33, 9.71, 11.35], [7.7, 10.95, 3.33], [9.0, 8.87, 6.26], [3.67, 7.12, 0.21], [11.1, 5.98, 8.38], [8.81, 3.63, 13.6]]}}, "density": {"method": "The volume that VASP's r²SCAN+rVV10 gave after the learned potential's quench.", "known_error": "It was about 4% under the measured density in 32 chalcogenide glasses and films.", "g_per_cm3": 5.86}, "thermal_conductivity": {"method": "Calculated by the harmonic theory of Allen and Feldman, in r²SCAN+rVV10 without spin, by our plane-wave PAW DFT code. That relaxed the cell's atoms again at its volume, to 0.003 eV/Å, and found its force constants by perturbation theory, at 300 eV and Γ. They were interpolated to 4×4×4 wavevectors. The long-ranged forces of the Born charges are left out in this cell, where the filled and empty levels at that k-point, which may be a defect's, lie within 0.5 eV, and the levels there are smeared by 0.05 eV. A mode's diffusivity sums its couplings to the others by the heat flux, and we gave that sum's delta function a Gaussian's standard deviation of 0.28 meV, which is four spacings of the lower half of the modes. The modes have Bose–Einstein statistics, and the structure is frozen at every temperature. Anharmonicity, the long free paths of sound waves, any electrons' heat and a film's interfaces are left out.", "known_error": "It usually reads low, and it failed its check on changes. For about 35 chalcogenide glasses and films at room temperature, it gave a median of about 0.75 of the measured value, and 0.6 to 1.15 for eight in ten. Most bulk selenides read about 0.7, as did Ge₂Sb₂Te₅, the best-measured film, while one laboratory's films and two Te-rich glasses mostly read high. It followed the changes among bulk Ge–Ga–Se glasses, but among like tellurides it did worse than assuming none. Other temperatures are unchecked, and many such glasses soften or crystallise below 600 K.", "at_300_k_w_per_m_k": 0.142, "along_x_y_and_z_at_300_k_w_per_m_k": [0.129, 0.161, 0.135], "by_temperature_w_per_m_k": {"100 K": 0.133, "150 K": 0.138, "200 K": 0.14, "250 K": 0.141, "300 K": 0.142, "400 K": 0.142, "500 K": 0.142, "600 K": 0.142}}, "notes_on_the_results": {"remarks": ["3 of the 6 melts showed Bragg peaks at first, and ended amorphous only when cooled again, faster.", "1 of the 6 melts ended with crystallites or stacked layers, and is left out."]}, "run_times": ["r²SCAN+rVV10 relaxation, perturbation theory and Allen–Feldman sums in our DFT code (100 atoms): 3,383 s on 16 vCPUs (AMD EPYC)."]}